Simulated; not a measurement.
{"formula": "Mg11Pd4In9", "space_group": "Cmmm", "property": "electric field gradients and quadrupole couplings", "method": {"name": "r²SCAN", "program": "our DFT code", "known_error": "In our tests on 74 crystals, 83 quadrupole couplings of various elements lay typically 10% from the measured ones, and within 25% four times in five, though small ones can be far off."}, "notes": ["The gradients are for atoms at rest. Vzz is the tensor's principal value of largest size. A coupling is the size of eQVzz/h, for the isotope's tabulated quadrupole moment Q (Stone, IAEA, INDC(NDS)-0833, 2021). A site's number counts its element's sites in the structure's order.", "Spin–orbit coupling is left out, which can move the gradients at and beside In. In our tests it moved some heavy elements' by next to nothing, and Bi's in Bi₂Se₃ by over half.", "The gradient at Pd is what is left of large parts that cancel. In our repeats of gradients over 0.3 × 10²¹ V/m² that passed our other checks, our DFT code's and VASP's sizes differed by over a quarter at 3 of 36 sites of Pd and 12 of 55 of Pt."], "caution": "Some of these results are doubtful; see the notes after them.", "values": {"sites": {"Mg1": {"Vzz_1e21_V_per_m2": -0.34, "asymmetry": 0.03, "isotope": "25Mg", "quadrupole_coupling_size_MHz": 1.62, "highest_NQR_line_MHz": 0.487}, "Mg2": {"Vzz_1e21_V_per_m2": 1.65, "asymmetry": 0.4, "isotope": "25Mg", "quadrupole_coupling_size_MHz": 7.96, "highest_NQR_line_MHz": 2.32}, "Mg3": {"Vzz_1e21_V_per_m2": 0.34, "asymmetry": 0.21, "isotope": "25Mg", "quadrupole_coupling_size_MHz": 1.62, "highest_NQR_line_MHz": 0.481}, "Mg4": {"Vzz_1e21_V_per_m2": 1.68, "asymmetry": 0.49, "isotope": "25Mg", "quadrupole_coupling_size_MHz": 8.08, "highest_NQR_line_MHz": 2.32}, "Mg5": {"Vzz_1e21_V_per_m2": 0.88, "asymmetry": 0.74, "isotope": "25Mg", "quadrupole_coupling_size_MHz": 4.23, "highest_NQR_line_MHz": 1.17}, "Pd": {"Vzz_1e21_V_per_m2": -1.87, "asymmetry": 0.59, "isotope": "105Pd", "quadrupole_coupling_size_MHz": 29.9, "highest_NQR_line_MHz": 8.46}, "In1": {"Vzz_1e21_V_per_m2": 14.0, "asymmetry": 0.03, "Vzz_axis": "along c", "isotope": "115In", "quadrupole_coupling_size_MHz": 260, "highest_NQR_line_MHz": 43.4}, "In2": {"Vzz_1e21_V_per_m2": 6.75, "asymmetry": 0.82, "Vzz_axis": "along c", "isotope": "115In", "quadrupole_coupling_size_MHz": 126, "highest_NQR_line_MHz": 19.8}, "In3": {"Vzz_1e21_V_per_m2": -8.0, "asymmetry": 0.66, "Vzz_axis": "towards a neighbouring Pd", "isotope": "115In", "quadrupole_coupling_size_MHz": 149, "highest_NQR_line_MHz": 24.0}}}, "structure": {"cell": {"a": 13.907, "b": 20.693, "c": 3.406}, "sites": [["Mg", "2a", 0, 0, 0], ["Mg", "4g", 0.3125, 0, 0], ["Mg", "4i", 0, 0.1559, 0], ["Mg", "4i", 0, 0.3734, 0], ["Mg", "8p", 0.2438, 0.1724, 0], ["Pd", "8q", 0.1495, 0.3995, 0.5], ["In", "2c", 0.5, 0, 0.5], ["In", "8q", 0.108, 0.2614, 0.5], ["In", "8q", 0.1473, 0.0735, 0.5]], "relaxed_in": "r²SCAN", "starting_structure": "a calculated one from the Alexandria database"}, "ground_state": {"method": "r²SCAN", "program": "our DFT code", "energy_above_hull_meV_per_atom": 6, "magnetic_order": "none"}, "notes_on_the_results": {"notes": ["At In3, a coarser mesh of k-points changes the gradient by 10%.", "By Löwdin's projections, In1's p orbital along the axis of Vzz holds 0.77 electrons, and the two across it 1.07 each on average; In2's p orbital along the axis of Vzz holds 0.83 electrons, and the two across it 0.99 each on average; In3's p orbital along the axis of Vzz holds 1.08 electrons, and the two across it 0.88 each on average. These counts move charge from anions to cations, so they compare only between sites with like neighbours, and to about 0.03 electron. In our tests such counts followed large changes of a gradient, but not always those of about 10%.", "At Mg1, Mg2, Mg3, Mg4, Mg5 and Pd, a coarser mesh of k-points may change the gradient by up to a quarter, or by 0.04 × 10²¹ V/m² where it is small.", "Where the asymmetry is near 1, Vzz's sign and axis say little."]}, "run_times": {"this_property": ["Our DFT code, r²SCAN single point with electric field gradients, 2 runs (24 atoms): 21 s (192 k-points) and 71 s (390 k-points) on 16 vCPUs (Intel Xeon).", "Our DFT code, r²SCAN single point (24 atoms, 192 k-points): 19 s on 16 vCPUs (AMD EPYC).", "Together these used 30 vCPU-minutes."]}}